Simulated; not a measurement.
{"formula": "CdZn4Se5", "space_group": "I-4m2", "property": "point defect", "of": {"defect": "Li on Cd's site"}, "method": {"name": "DD-RSH-CAM supercell at one k-point, with the atoms held where r²SCAN left them after a search in PBEsol, and corrected for its size", "program": "VASP 6.6.1, with our DFT code for the band gap and the permittivities, and pydefect 0.10.1 for the correction", "known_error": "Four deep acceptors' levels were 0.4 to 1.2 eV deeper than measured."}, "notes": ["Charges from +1 to −1 were calculated, in a supercell of 90 atoms whose images lie 12.2 Å apart. There, at one mean-value k-point, away from Γ, VASP relaxed nine defect structures with PBEsol, and then, with r²SCAN, the best at each charge that the defect held. A relaxation stops, often at its first step in the second functional, once it is predicted to gain under 4 meV more in the first or 8 meV in the second, and that gain is counted. One that runs out of steps may have up to 50 meV left. The size correction (after Kumagai and Oba) uses a static permittivity of 9.6 to 9.8 by axis.", "This Li has no valence electron left to give once the defect's charge is −1, so at +1 the further holes are on the host's atoms. Only the nearest neighbours are listed, so longer bonds may be left out.", "The remaining notes are on the crystal's structure and ground state.", "The gap in r²SCAN is typically 20 to 30% too narrow, by our tests."], "caution": "Some of these results are doubtful; see the notes after them.", "structure": {"cell": {"a": 4.057, "c": 28.986}, "sites": [["Cd", "2a", 0, 0, 0], ["Zn", "4e", 0, 0, 0.2019], ["Zn", "4e", 0, 0, 0.3944], ["Se", "2c", 0, 0.5, 0.25], ["Se", "4f", 0, 0.5, 0.0578], ["Se", "4f", 0, 0.5, 0.6537]], "relaxed_in": "r²SCAN", "starting_structure": "a calculated one from the Materials Project"}, "values": {"host_band_gap_eV": 2.7, "stable_charges": [1, -1], "further_charges_may_be_stable": true, "transition_levels": [{"charges": "+1/-1", "above_valence_band_eV": 0.26, "below_conduction_band_eV": 2.44}]}, "ground_state": {"method": "r²SCAN", "program": "our DFT code", "energy_above_hull_meV_per_atom": 9, "magnetic_order": "none"}, "notes_on_the_results": {"notes": ["VASP then ran DD-RSH-CAM on three of the defect's structures and on the perfect cell, with the atoms held. Those are the states that were stable in r²SCAN or might become so, and the hybrid hasn't tested any other charge. The valence-band top is the perfect cell's highest level, moved by r²SCAN's step from its k-point to the true top, and the gap of 2.7 eV is DD-RSH-CAM's by our DFT code. DD-RSH-CAM's share of exact exchange falls from 100% at short range to 16% at long range, which is the inverse of the crystal's electronic permittivity, and is half way between at 0.4 Å.", "As the Fermi level rises through the gap, the defect's charge goes from +1 to −1. (+1/−1) lies 0.26 eV above the valence-band top and 2.44 eV below the conduction-band bottom. It takes more than one electron at once, but there the charge 0 lies 0.07 eV higher, so near that a negative U isn't shown.", "Counting from the valence-band top, the study from r²SCAN's energies, in HSE06's gap of 2.1 eV, has (0/−1) at 0.16 eV. That puts (0/−1) 1.95 eV below HSE06's conduction-band bottom. That study's energy at a charge of 0 isn't plain r²SCAN's, whose self-interaction tends to spread a carrier. The trapped hole's energy is taken from its orbital, as calculated in the same structure without that carrier.", "At a charge of −1, it has 4 Se at 2.51 Å, where Cd had 4 Se at 2.63 Å. At a charge of +1, it has 4 Se at 2.38 to 2.56 Å, where Cd had 4 Se at 2.63 Å, and lies 0.4 Å off the site, and 2 Se atoms have moved 0.8 Å off their sites, and two Se have formed a bond of 2.45 Å.", "No starting structure put a second hole into the first one's distortion, so a state with two may lie lower than any here, which would deepen its level or add one.", "The remaining notes are on the crystal's structure and ground state.", "Learned potentials relaxed some other structures of this formula and put them higher, and DFT didn't calculate them, so one may still be lower."]}, "run_times": {"this_property": ["Our DFT code, r²SCAN DFPT permittivity and Born charges with their ground state (10 atoms, 81 k-points, 200-point k-mesh for the density and further k-points of its own for the field's response): 48 s on 16 vCPUs (AMD EPYC).", "Our DFT code, RPA@r²SCAN dielectric matrix at one q-point with its ground state (10 atoms, 9 k-points, 995 empty bands, 150 eV screening cutoff): 52 s on 16 vCPUs (AMD EPYC).", "Our DFT code, DD-RSH-CAM single point (10 atoms, 49 k-points): 58 s on 16 vCPUs (AMD EPYC).", "Our DFT code, DD-RSH-CAM's screened stand-in single point with band energies (10 atoms, 49 k-points, bands at 1 k-point): 95 s on 16 vCPUs (AMD EPYC).", "Our DFT code, r²SCAN single point (10 atoms, 49 k-points): 10 s on 4 vCPUs (AMD EPYC).", "Our DFT code, HSE06 single point with band energies (10 atoms, 49 k-points, bands at 1 k-point): 58 s on 16 vCPUs (AMD EPYC).", "Our DFT code, r²SCAN single point with band energies (10 atoms, 81 k-points, bands at 4 k-points): 14 s on 4 vCPUs (AMD EPYC).", "Our DFT code, r²SCAN DFPT Γ-point phonons, permittivity and Born charges with their ground state (10 atoms, 81 k-points, 200-point k-mesh for the density and further k-points of its own for the field's response): 99 s on 16 vCPUs (AMD EPYC).", "pydefect, finite-size charge corrections, 16 runs: 2 to 4 s each on 4 vCPUs, summing to 42 s.", "Its runs, timed or not, include those on the perfect crystal, and the semilocal search for the defect's structures."]}}